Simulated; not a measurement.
{"property": "how strain changes a hop's barrier", "host": "bcc Mo", "formula": "Mo", "defect": "Sn on a site of Mo paired with a vacancy of Mo", "symbol": "Sn_Mo–v_Mo", "method": "Plane-wave PAW DFT, in a supercell of 128 sites with 4×4×4 k-points, Methfessel–Paxton smearing of 0.2 eV and the defect's own symmetry, at 0 K and without vibrations, dispersion or spin–orbit coupling. The starts are the lowest form and the highest saddle of the lowest path for long-range travel that a search with elastic bands had found in r²SCAN, without strain and with an older build. That path keeps the vacancy within 4.5 Å of the guest. PBEsol relaxed the atoms to 0.005 eV/Å without strain, and to 0.01 at each strain of the series. The saddle, to twice those forces, came from a minimum-mode search on 2×2×2 k-points that tested its curvature and order once but not its ends, and was mostly followed by relaxations across that mode and our own Newton steps along it. r²SCAN and RPBE each moved the atoms again, without strain. Each method has its own lattice and elastic constants, and its cutoff's middle is 390 eV in PBEsol, 450 eV in r²SCAN and 390 eV in RPBE. Each relaxed cell was searched for lower electronic states of that symmetry. A strained one starts from the unstrained structure and magnetic order, so another form may come lower under strain. Dipoles come from the stress less the perfect supercell's, averaged over the defect's own symmetry.", "known_error": "This kind missed its check against measurements. The main methods missed five measured migration volumes, all small and four of them in metals, by 93% of their mean size on average, and one in its sign. PBEsol came within 15% on average of ten activation volumes of diffusion in Cu, Ag, Au and Al, but those are mostly the vacancy's formation. Five interstitials' anisotropies at rest in bcc metals came within 4% on average, though four were measured only as one range. No compound or saddle's anisotropy was checked. The k-mesh suits the barrier and the migration volume, in which its error mostly cancels, but is coarse for each state's own relaxation volume and dipole. ", "definitions": "Strain and stress are positive in tension. The conventional cell's a lies along x and its b in the plane of x and y, and tensors are listed as xx, yy, zz, yz, xz and xy. The elastic dipole is minus the formation energy's slope in the strain, with the atoms' chemical potentials fixed. The relaxation volume is that energy's slope in the pressure, where 1 Å³ is 6.24 meV/GPa. It's the crystal's change of volume at a fixed number of sites. An atom's listed neighbours are only its nearest, and may leave out bonds that are over about a tenth longer. So these volumes and the series leave out the new site that a vacancy's atom may take elsewhere, which its formation volume and enthalpy would include. The barrier is the saddle's energy over the lowest form's, which needn't lie beside it, and leaves out the defect's formation. The migration dipole is the saddle's less the mean over the lowest form's orientations, and a positive migration volume means that pressure raises the barrier. Under biaxial strain the crystal is a film on the named plane with a free face, and under uniaxial stress a bar along the named direction with free sides, both by linear elasticity. Slopes are for the printed orientation under each equivalent plane or direction. The series takes at each sign the one that lowers the energy most, as if the defect could turn, and does so for the form and the saddle separately, so it gives the easiest copy of this hop, which needn't be enough for long-range travel. The barrier's slopes hold only while a strain splits the lowest form's orientations by less than kT.", "notes": [], "host_crystal": {"space_group": "Im-3m", "a_b_c_Å": {"PBEsol": [3.13, 3.13, 3.13], "r²SCAN": [3.151, 3.151, 3.151], "RPBE": [3.175, 3.175, 3.175]}, "volume_per_atom_Å3": {"PBEsol": 15.33, "r²SCAN": 15.64, "RPBE": 16.0}, "bulk_modulus_GPa": {"PBEsol": 280, "r²SCAN": 272, "RPBE": 249}, "elastic_constants_in_PBEsol_GPa": {"C11": 498, "C12": 171, "C44": 106}}, "lowest_form": {"structure_in_PBEsol": {"point_group_within_0.04_Å": "3m", "in_words": "One Sn has 10 Mo at 2.73 to 3.01 Å, and lies 0.30 Å from a site of Mo, which in the perfect crystal has 8 neighbours at a mean 2.71 Å. A site of Mo, which in the perfect crystal has 8 neighbours at a mean 2.71 Å, is empty, with 1 Sn at 2.42 Å and 7 Mo at 2.68 to 2.71 Å from its middle.", "nearest_atoms_Å": ["Sn -0.70 -0.70 0.70", "Mo 2.24 2.24 -2.24", "Mo 2.25 -0.86 -2.25", "Mo 2.25 2.25 0.86", "Mo -0.86 2.25 -2.25", "Mo 2.26 -0.87 0.87", "Mo -0.87 2.26 0.87", "Mo -0.87 -0.87 -2.26", "Mo -2.50 0.75 -0.75", "Mo 0.75 0.75 2.50", "Mo 0.75 -2.50 -0.75", "Mo -2.45 -2.45 -0.72", "Mo 0.72 -2.45 2.45", "Mo -2.45 0.72 2.45", "Mo -2.43 -2.43 2.43"]}, "Bader_charges_and_volumes_in_PBEsol": "Sn -0.10 e and 18.6 Å³", "elastic_dipole_eV": {"PBEsol": [-4.1, -4.1, -4.1, 1.7, 1.7, -1.7], "r²SCAN": [-3.3, -3.3, -3.3, 1.7, 1.7, -1.7], "RPBE": [-2.5, -2.5, -2.5, 1.6, 1.6, -1.6]}, "relaxation_volume_Å3": {"PBEsol": -2.3, "r²SCAN": -2.0, "RPBE": -1.6}}, "saddle": {"structure_in_PBEsol": {"point_group_within_0.04_Å": "m", "in_words": "One Sn has 11 Mo at 2.74 to 3.07 Å, and lies 0.17 Å from a site of Mo, which in the perfect crystal has 8 neighbours at a mean 2.71 Å. A site of Mo, which in the perfect crystal has 8 neighbours at a mean 2.71 Å, is empty, with 1 Mo at 1.72 Å and 7 Mo at 2.64 to 2.73 Å from its middle. The host's other largest moves are Mo by 1.00 Å.", "nearest_atoms_Å": ["Sn -1.51 -1.51 -0.04", "Mo 0.53 0.53 -0.97", "Mo 3.03 3.03 -1.49", "Mo 3.05 -0.03 1.57", "Mo -0.03 3.05 1.57", "Mo 3.07 3.07 1.61", "Mo -0.01 -0.01 1.68", "Mo 3.09 -0.07 -1.53", "Mo -0.07 3.09 -1.53", "Mo -3.23 0.01 -1.56", "Mo 0.01 -3.23 -1.56", "Mo -3.20 -3.20 -1.54", "Mo -0.02 -3.22 1.64", "Mo -3.22 -0.02 1.64", "Mo -3.19 -3.19 1.63", "Mo -1.60 -1.60 -3.06", "Mo 1.54 -1.68 0.08", "Mo -1.68 1.54 0.08"]}, "Bader_charges_and_volumes_in_PBEsol": "Sn -0.13 e and 17.7 Å³", "elastic_dipole_eV": {"PBEsol": [-3.2, -3.2, -4.7, -1.4, -1.4, -3.1], "r²SCAN": [-2.0, -2.0, -3.5, -1.3, -1.3, -3.0], "RPBE": [-1.2, -1.2, -2.7, -1.2, -1.2, -2.7]}, "relaxation_volume_Å3": {"PBEsol": -2.1, "r²SCAN": -1.5, "RPBE": -1.1}}, "hop": {"largest_moves_between_its_ends": "Mo by (-1.5, -1.5, -1.6) Å", "barrier_eV": {"PBEsol": 1.69, "r²SCAN": 1.8, "RPBE": 1.62}, "migration_dipole_eV": {"PBEsol": [0.8, 0.8, -0.6, -1.4, -1.4, -3.1], "r²SCAN": [1.3, 1.3, -0.2, -1.3, -1.3, -3.0], "RPBE": [1.3, 1.3, -0.2, -1.2, -1.2, -2.7]}, "migration_volume_Å3": {"PBEsol": 0.2, "r²SCAN": 0.5, "RPBE": 0.5}, "slopes_of_the_barrier": {"meV_per_%_of_biaxial_strain": {"(1 1 0)": {"PBEsol": -54, "r²SCAN": -56, "RPBE": -51}, "(1 -1 0)": {"PBEsol": 65, "r²SCAN": 57, "RPBE": 52}, "(1 0 -1), (0 1 -1)": {"PBEsol": 18, "r²SCAN": 11, "RPBE": 9}, "(1 0 1), (0 1 1)": {"PBEsol": -35, "r²SCAN": -37, "RPBE": -36}}, "meV_per_%_of_strain_under_uniaxial_stress": {"[1 0 0], [0 1 0]": {"PBEsol": -8, "r²SCAN": -10, "RPBE": -10}, "[0 0 1]": {"PBEsol": 11, "r²SCAN": 8, "RPBE": 8}}}, "classical_rates_with_an_assumed_prefactor_of_1e13_per_s": {"at_400_°C": {"log10_of_hops_per_s": {"PBEsol": 0.4, "r²SCAN": -0.5, "RPBE": 0.9}, "factor_at_1_GPa_of_pressure": {"PBEsol": 0.98, "r²SCAN": 0.95, "RPBE": 0.95}, "range_of_the_methods_in_decades": 1.4}}}, "agreement_of_the_methods": "Each of the defect's volumes and slopes has 3 methods. Of the 9 that aren't close to zero, they agree on every sign, and their range is a median 23% of the largest size.", "series_in_PBEsol": {"hydrostatic_pressure": {"volume_change_%": [-1.5, 0.0, 1.5], "pressure_GPa": [4.34, 0.0, -4.06], "lowest_form": {"mean_distance_from_Sn_to_its_10_nearest_Mo_Å": [2.849, 2.866, 2.884], "mean_distance_from_an_empty_site_of_Mo_to_its_neighbours_Å": [2.645, 2.663, 2.681]}, "saddle": {"mean_distance_from_Sn_to_its_11_nearest_Mo_Å": [2.875, 2.892, 2.909], "mean_distance_from_an_empty_site_of_Mo_to_its_neighbours_Å": [2.552, 2.568, 2.585]}, "barrier_eV": [1.69, 1.686, 1.68]}, "biaxial_strain_on_(1 1 0)_unless_another_is_named": {"strain_%": [-2.0, -1.0, 0.0, 1.0, 2.0], "stress_GPa": [-10.17, -4.84, 0.0, 4.36, 8.28], "volume_change_per_unit_strain": 1.09, "lowest_form": {"plane": ["(1 -1 0)", "(1 -1 0)", null, "(1 1 0)", "(1 1 0)"], "mean_distance_from_Sn_to_its_10_nearest_Mo_Å": [2.845, 2.856, 2.866, 2.882, 2.897], "mean_distance_from_an_empty_site_of_Mo_to_its_neighbours_Å": [2.634, 2.649, 2.663, 2.675, 2.686]}, "saddle": {"plane": ["(1 -1 0)", "(1 -1 0)", null, "(1 1 0)", "(1 1 0)"], "mean_distance_from_Sn_to_its_11_nearest_Mo_Å": [2.867, 2.879, 2.892, 2.903, 2.913], "mean_distance_from_an_empty_site_of_Mo_to_its_neighbours_Å": [2.545, 2.557, 2.568, 2.582, 2.596]}, "barrier_eV": [1.585, 1.644, 1.686, 1.655, 1.613]}, "uniaxial_stress_along_[1 0 0]_unless_another_is_named": {"strain_%": [-1.0, 0.0, 1.0], "stress_GPa": [-4.2, 0.0, 4.0], "volume_change_per_unit_strain": 0.49, "lowest_form": {"mean_distance_from_Sn_to_its_10_nearest_Mo_Å": [2.861, 2.866, 2.872], "mean_distance_from_an_empty_site_of_Mo_to_its_neighbours_Å": [2.657, 2.663, 2.668]}, "saddle": {"direction": ["[0 0 1]", null, "[1 0 0]"], "mean_distance_from_Sn_to_its_11_nearest_Mo_Å": [2.887, 2.892, 2.898], "mean_distance_from_an_empty_site_of_Mo_to_its_neighbours_Å": [2.562, 2.568, 2.573]}, "barrier_eV": [1.666, 1.686, 1.669]}}, "run_times": ["PBEsol relaxation and search for lower states of the perfect supercell, in the DFT code (128 atoms): 115 s on 32 vCPUs (AMD EPYC).", "PBEsol relaxation and search for lower states, in the DFT code (127 atoms): 1,060 s on 32 vCPUs (AMD EPYC).", "PBEsol relaxations and searches for lower states under strain of the perfect supercell, in the DFT code, 5 runs (128 atoms): 146 to 1,206 s each on 32 vCPUs (AMD EPYC).", "PBEsol relaxations and searches for lower states under strain, in the DFT code, 3 runs (127 atoms): 1,743 to 4,320 s each on 32 vCPUs (AMD EPYC).", "PBEsol saddle search, in the DFT code (127 atoms): 847 s on 32 vCPUs (AMD EPYC).", "PBEsol saddle search and search for lower states, in the DFT code (127 atoms): 2,192 s on 32 vCPUs (AMD EPYC).", "PBEsol saddle searches and searches for lower states under strain, in the DFT code, 3 runs (127 atoms): 2,750 to 5,698 s each on 32 vCPUs (AMD EPYC, Intel Xeon).", "PBEsol saddle searches and searches for lower states under strain, in the DFT code, in which at least one calculation stopped for want of memory (127 atoms): 2,350 s on 32 vCPUs (Intel Xeon).", "r²SCAN relaxation and search for lower states of the perfect supercell, in the DFT code (128 atoms): 70 s on 32 vCPUs (AMD EPYC).", "r²SCAN relaxation and search for lower states, in the DFT code (127 atoms): 991 s on 32 vCPUs (Intel Xeon).", "r²SCAN saddle search and search for lower states, in the DFT code (127 atoms): 1,636 s on 32 vCPUs (AMD EPYC).", "RPBE relaxation and search for lower states of the perfect supercell, in the DFT code (128 atoms): 49 s on 32 vCPUs (AMD EPYC).", "RPBE relaxation and search for lower states, in the DFT code (127 atoms): 410 s on 32 vCPUs (AMD EPYC).", "RPBE saddle search and search for lower states, in the DFT code (127 atoms): 1,071 s on 32 vCPUs (AMD EPYC)."]}